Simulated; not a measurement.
{"formula": "Mg3Ni2In4", "space_group": "C2/m", "property": "relaxed structure and formation energy", "method": {"name": "r²SCAN", "program": "dft", "known_error": "On alloys and other crystals with few anions or none in our tests, it missed measured formation enthalpies by 0.05 eV per atom and volumes by 1.5% on average. Its competing phases and elements may have used any of our builds. Put on one zero, their energies agreed within 0.13 meV per atom in nine of ten, but about one magnetic run in fifty ended in another state."}, "notes": ["The hull is built from a list of measured and predicted phases of these elements, in the same method. Most of those were relaxed by a learned potential and then loosely by DFT, which in a few left the potential's cell as it was.", "In our tests the cohesive energies of 22 transition metals missed by 0.4 eV per atom on average, and a compound carries its elements' errors in proportion.", "The states at the Fermi level are averaged over about 0.1 eV.", "A label such as Mg1 counts that element's sites, in the structure's order.", "The formation energy is relative to hcp Mg, ferromagnetic fcc Ni and tetragonal In.", "Our list of phases has no other structure of this formula, so none was compared."], "structure": {"cell": {"a": 10.382, "b": 4.264, "c": 8.136, "beta": 89.76}, "sites": [["Mg", "2a", 0, 0, 0], ["Mg", "4i", 0.383, 0, 0.2987], ["Ni", "4i", 0.2611, 0, 0.5869], ["In", "4i", 0.0924, 0, 0.3577], ["In", "4i", 0.3095, 0, 0.8956]], "relaxed_in": "r²SCAN", "before_relaxation": {"source": "a calculated one from the Alexandria database", "space_group": "C2/m", "cell": {"a": 10.969, "b": 4.155, "c": 8.258, "beta": 91.08}, "sites": [["Mg", "2a", 0, 0, 0], ["Mg", "4i", 0.3754, 0, 0.2972], ["Ni", "4i", 0.2616, 0, 0.5857], ["In", "4i", 0.0895, 0, 0.3595], ["In", "4i", 0.3107, 0, 0.8962]]}}, "values": {"formation_energy_eV_per_atom": -0.111, "energy_above_hull_meV_per_atom": 77, "cohesive_energy_eV_per_atom": 2.78, "band_gap_eV": 0.0, "states_at_fermi_level_per_eV_per_atom": 0.4, "unenhanced_sommerfeld_coefficient_mJ_per_K2_per_mol_of_atoms": 0.93, "density_g_per_cm3": 5.99, "volume_Å3_per_atom": 20.01, "magnetic_order": "none", "dimensions_of_bonding": 3, "is_polar": false, "nearest_neighbours_Å": {"Ni–In": 2.56, "Mg–Ni": 2.66, "Mg–In": 3.03}, "neighbours": {"Mg1": "8 In (4 at 3.03, 2 at 3.07 and 2 at 3.32 Å) and 4 Mg at 3.45 Å [cuboctahedron]", "Mg2": "3 Ni (1 at 2.66 and 2 at 2.76 Å), 6 In at 3.05 to 3.37 Å and 2 Mg at 3.45 Å", "Ni": "4 In (2 at 2.56 and 2 at 2.66 Å), 2 Ni at 2.57 Å and 3 Mg (1 at 2.66 and 2 at 2.76 Å)", "In1": "3 Ni (1 at 2.56 and 2 at 2.66 Å), 3 In (1 at 3.00 and 2 at 3.13 Å) and 4 Mg (1 at 3.05, 1 at 3.07 and 2 at 3.08 Å)", "In2": "1 Ni at 2.56 Å, 4 In (2 at 2.99 and 2 at 3.13 Å) and 6 Mg at 3.03 to 3.37 Å"}, "lowest_mixture_of_other_formulas": [{"formula": "MgNiIn", "space_group": "Fddd", "share_of_atoms": 0.444, "formation_energy_eV_per_atom": -0.218, "structure_is_from": "Alexandria"}, {"formula": "MgIn", "space_group": "P4/mmm", "share_of_atoms": 0.37, "formation_energy_eV_per_atom": -0.136, "structure_is_from": "the Materials Project"}, {"formula": "Ni2In3", "space_group": "P-3m1", "share_of_atoms": 0.185, "formation_energy_eV_per_atom": -0.223, "structure_is_from": "the Materials Project"}], "energy_above_that_mixture_meV_per_atom": 77}, "notes_on_the_results": {"notes": ["DFT reaches this structure both by itself and after a learned potential has taken the relaxation's first steps. No distortion of lower symmetry was looked for, except any that an order of spins or orbitals brings, so the crystal may be unstable against one.", "No lower state came from starting with parallel or opposed spins."]}, "run_times": {"relaxation_and_ground_state": ["The learned potential PET-OMat, first guess at the structure, which DFT may not use (9 atoms): 11 s on 4 vCPUs (Intel Xeon).", "r²SCAN single point, 5 runs (9 atoms): from 13 s (60 k-points, spin-polarised) to 16 s (240 k-points, light settings) on 4 vCPUs (AMD EPYC), summing to 72 s.", "r²SCAN single point, 9 runs: from 9 s (9 atoms, 200 k-points, spin-polarised, light settings) to 24 s (18 atoms, 120 k-points, spin-polarised, light settings) on 16 vCPUs (AMD EPYC), summing to 1.9 min.", "r²SCAN relaxation, 2 runs (9 atoms): 17 s (240 k-points, 8 steps) and 25 s (480 k-points, 6 steps) on 16 vCPUs (AMD EPYC).", "r²SCAN relaxation (9 atoms, 80 k-points, 4 steps): 13 s on 4 vCPUs (AMD EPYC).", "r²SCAN single point with band energies (9 atoms, 240 k-points, bands at 347 k-points): 17 s on 16 vCPUs (AMD EPYC).", "Together these used 53 vCPU-minutes."]}}